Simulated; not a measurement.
{"formula": "AgAlS2", "space_group": "R3m", "property": "effective masses", "method": {"name": "r²SCAN without spin–orbit coupling or phonons, as the bare bands' conductivity masses, averaged over each edge's carriers at 300 K", "program": "The DFT code and BoltzTraP2 26.3.1", "known_error": "In our tests against HSE06 with spin–orbit coupling, r²SCAN's mean masses were 8% off for the electrons of 12 semiconductors and 13% off for the holes of nine, which were mostly too light."}, "notes": ["A carrier's mass is the harmonic mean over directions.", "The distance to the next band is the least at one k-point, among the states within 0.1 eV of the edge.", "Coordinates of k are in the reciprocal axes of the conventional cell.", "The remaining notes are on the crystal's structure and ground state.", "r²SCAN puts Cu's and Ag's filled d levels too high, so such a compound's gap is typically 0.6 to 1.1 eV too narrow, and can close."], "structure": {"cell": {"a": 3.517, "c": 20.664}, "sites": [["Ag", "3a", 0, 0, 0], ["Al", "3a", 0, 0, 0.1563], ["S", "3a", 0, 0, 0.4226], ["S", "3a", 0, 0, 0.8832]], "relaxed_in": "r²SCAN", "starting_structure": "a calculated one from the Materials Project"}, "values": {"electron_mass_mₑ": 0.24, "electron_masses_by_direction_mₑ": {"in the ab plane": 0.31, "along c": 0.17}, "electron_density_of_states_mass_mₑ": 0.26, "effective_density_of_conduction_states_at_300_K_per_cm3": 3.4e+18, "conduction_bottom_at": "Γ", "distance_to_the_next_conduction_band_eV": 1.65, "hole_mass_mₑ": 0.72, "hole_masses_by_direction_mₑ": {"in the ab plane": 0.6, "along c": 1.2}, "hole_density_of_states_mass_mₑ": 3.3, "effective_density_of_valence_states_at_300_K_per_cm3": 1.5e+20, "valence_top_at": "near k = (0, 0.14, 0.67)", "distance_to_the_next_valence_band_eV": 0.0}, "ground_state": {"method": "r²SCAN", "program": "dft", "energy_above_hull_meV_per_atom": 89, "magnetic_order": "none"}, "notes_on_the_results": {"notes": ["The remaining notes are on the crystal's structure and ground state.", "The crystal lies 89 meV per atom above another structure of this formula, a measured one (COD 1509153) in space group I-42d."]}, "run_times": {"this_property": ["r²SCAN single point with band energies, 7 runs (4 atoms, 196 k-points): from 4 s (bands at 92 k-points) to 12 s (bands at 270 k-points) on 4 vCPUs (Intel Xeon), summing to 55 s.", "BoltzTraP2, band interpolation and Boltzmann transport (4 atoms, 3 bands, 658 irreducible k-points): 42 s on 4 vCPUs (AMD EPYC).", "Together these used 6.5 vCPU-minutes."]}}